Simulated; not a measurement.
{"formula": "Mg2TiTaN4", "space_group": "P2/m", "property": "electric field gradients and quadrupole couplings", "method": {"name": "r²SCAN", "program": "dft", "known_error": "In our tests on 74 crystals, 83 quadrupole couplings of various elements lay typically 10% from the measured ones, and within 25% four times in five, though small ones can be far off."}, "notes": ["The gradients are for atoms at rest. Vzz is the tensor's principal value of largest size. A coupling is the size of eQVzz/h, for the isotope's tabulated quadrupole moment Q (Stone, IAEA, INDC(NDS)-0833, 2021). A site's number counts its element's sites in the structure's order.", "Spin–orbit coupling is left out, which can move the gradients at and beside Ta. In our tests it moved some heavy elements' by next to nothing, and Bi's in Bi₂Se₃ by over half."], "caution": "Some of these results are doubtful; see the notes after them.", "values": {"sites": {"Mg1": {"Vzz_1e21_V_per_m2": -0.13, "asymmetry": 0.62, "isotope": "25Mg", "quadrupole_coupling_size_MHz": 0.628, "highest_NQR_line_MHz": 0.177}, "Mg2": {"Vzz_1e21_V_per_m2": -0.08, "asymmetry": 0.67, "isotope": "25Mg", "quadrupole_coupling_size_MHz": 0.376, "highest_NQR_line_MHz": 0.105}, "Ti": {"Vzz_1e21_V_per_m2": -1.1, "asymmetry": 0.51, "isotope": "49Ti", "quadrupole_coupling_size_MHz": 6.57, "highest_NQR_line_MHz": 1.37}, "Ta": {"Vzz_1e21_V_per_m2": -5.28, "asymmetry": 0.75, "isotope": "181Ta", "quadrupole_coupling_size_MHz": 405, "highest_NQR_line_MHz": 81.6}, "N1": {"Vzz_1e21_V_per_m2": -0.59, "asymmetry": 0.31, "Vzz_axis": "towards a neighbouring Mg", "isotope": "14N", "quadrupole_coupling_size_MHz": 0.291, "highest_NQR_line_MHz": 0.241}, "N2": {"Vzz_1e21_V_per_m2": 0.34, "asymmetry": 0.93, "Vzz_axis": "at 15° to its shortest bond (to Ti)", "isotope": "14N", "quadrupole_coupling_size_MHz": 0.166, "highest_NQR_line_MHz": 0.164}}}, "structure": {"cell": {"a": 5.253, "b": 3.037, "c": 5.357, "beta": 108.99}, "sites": [["Mg", "1a", 0, 0, 0], ["Mg", "1e", 0.5, 0.5, 0], ["Ti", "1f", 0, 0.5, 0.5], ["Ta", "1g", 0.5, 0, 0.5], ["N", "2m", 0.2454, 0, 0.7345], ["N", "2n", 0.2538, 0.5, 0.2616]], "relaxed_in": "r²SCAN", "starting_structure": "a calculated one from the Alexandria database"}, "ground_state": {"method": "r²SCAN", "program": "dft", "energy_above_hull_meV_per_atom": 37, "magnetic_order": "none"}, "notes_on_the_results": {"notes": ["By Löwdin's projections, N1's p orbital along the axis of Vzz holds 1.54 electrons, and the two across it 1.51 each on average; N2's p orbital along the axis of Vzz holds 1.50 electrons, and the two across it 1.52 each on average. These counts move charge from anions to cations, so they compare only between sites with like neighbours, and to about 0.03 electron. In our tests an imbalance of under 0.2 electron followed the gradient poorly.", "At Mg1, Mg2, Ti and Ta, a coarser mesh of k-points may change the gradient by up to a quarter, or by 0.04 × 10²¹ V/m² where it is small.", "Where the asymmetry is near 1, Vzz's sign and axis say little."]}, "run_times": {"this_property": ["r²SCAN single point with electric field gradients, 2 runs (8 atoms): 12 s (2,448 k-points) and 23 s (4,620 k-points) on 16 vCPUs (AMD EPYC).", "r²SCAN single point (8 atoms, 1,008 k-points): 10 s on 16 vCPUs (AMD EPYC).", "Together these used 12 vCPU-minutes."]}}